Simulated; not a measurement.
{"material": "amorphous SiO₂/largely crystalline HfO₂ with an oxide layer of 50% Be and 50% P, at 3.6×10¹⁴ cations/cm²", "family": "thinner and thicker dipole layers between amorphous silica and largely crystalline hafnia", "design": {"dopant": "P", "codopant": "Be", "share": 50, "cations": 4}, "added_cations_1e14_per_cm2": {"Be": 1.81, "P": 1.81}, "method": "Learned potentials made this structure. NEP89 quenched the two films, and PET-MAD relaxed them, and then, with every mass set to 25 u, melted the middle of the stack at 5000 K, held it at 3200 K for 4.5 ps, cooled it to 1400 K in 9 ps and then to 100 K, and relaxed it. r²SCAN at 500 eV (PAW, Γ point, dipole correction) then relaxed it for up to 12 steps, towards 0.12 eV/Å. Atoms tagged 0 stayed where the potentials put them, and those tagged 2 moved as one body. The undoped stacks' and crystalline oxides' values were calculated beforehand in the DFT code, with the same PAW files. A threshold shift is the vacuum step of a blank, which is the same stack with a layer of HfO₂, less this stack's. In trials with P alone, at eight cations a cell, no chain of bonds joined the silica to the hafnia in 3 of 16 cells. The shift of such a cell is that of two separate faces with the oxide between them, and not of a bonded gate stack. The blank's layer has as many cations as this one. What HSE06 adds to the blank is taken from a blank with eight. No cell was tested for whether bonds still join the silica to the hafnia.", "check_against_measurements": "At this dose the method failed its check. With La, Al and Y, mean shifts from the blank were 0.165 V off, where predicting no shift gives 0.166, though the three came out in the measured order. From the stack with no layer, which wasn't the check's zero, they were 0.05 V off. The measured values were interpolated or scaled from other doses, and the other elements and quantities are unchecked at this one. No measured shift was compared for Be. No measured shift was compared for P.", "limits": "There is no silicon channel, gate metal or fixed charge, and the layer was put at the interface by hand. The potentials have no explicit long-range electrostatics. PET-MAD's energies favour large dipoles more than r²SCAN's do, so it probably exaggerates differences between layers. The slab's free faces can set its gap. The melt's height is fixed by an assumed volume for each oxide, which the added thickness mostly repeats.", "note": "This is one small glass. Its step scatters from glass to glass by 0.6 to 1.2 V, depending on the layer, so only the mean of many is a prediction. A state's shares are as the DFT code divides it among the atoms, and another division would give other shares.", "zero_of_the_shifts": "The blank only adds HfO₂ to HfO₂, which should shift nothing, yet its vacuum step lies 0.21 ± 0.05 V from that of the stack with no layer, for an unknown cause. So the zero of these shifts is unsure by about that much, and those from the blank were mostly more negative than the measured ones. This layer's mean shift is negative from the blank and positive from the stack with no layer, so the calculation doesn't show which way it moves a threshold.", "threshold_shift_of_all_cells_V": {"mean": -0.17, "standard_error": 0.089, "cells": 127, "mean_from_the_stack_with_no_layer": 0.041}, "r2SCAN": {"vacuum_step_hafnia_less_silica_eV": -0.951, "slab_gap_eV": 4.174, "highest_filled_state_shares": {"Si": 0.0, "O": 0.94, "Hf": 0.06, "P": 0.0, "Be": 0.0}, "lowest_empty_state_shares": {"Si": 0.0, "O": 0.39, "Hf": 0.61, "P": 0.0, "Be": 0.0}, "threshold_shift_V": -0.395, "largest_force_left_eV_per_angstrom": 0.119, "dopants": {"Be": {"effective_coordination_number": 2.96, "oxygen_bond_angstrom": 1.559, "share_of_its_oxygens_on_Si": 0.0, "share_of_its_oxygens_on_Hf": 1.0}, "P": {"effective_coordination_number": 3.96, "oxygen_bond_angstrom": 1.536, "share_of_its_oxygens_on_Si": 0.62, "share_of_its_oxygens_on_Hf": 0.38}}, "Si_O_Si_bridges": 44, "oxygens_on_one_Si": 9, "O_O_bonds": 0}, "structure_from_the_learned_potentials": {"cell_angstrom": [10.5, 10.5, 28.0], "elements": "Si O Si O O Si Si O Si O O O O Si O Si O O O O Si O Si O O Si Si Si O O O O Si O O Si O O O Si O O O Si O Si O O O O O O O Si Si O O O O O O O Si Si Si O Si O O Si O O Hf Hf Hf Hf Hf O O O Hf Hf O Hf Hf O O O O O O Hf O O O O O O Hf Hf O Hf O O O O O O Hf O O O Hf O Hf O Hf Hf O O O O O Hf O Hf O O O O O Hf Hf O Hf Hf O O O O O O O O O P O O O Be O P Be O O", "tags": "11110010100100000000010111100001010100101010001010110011000111111111001122212222211122112112121211111212111212122212112122121212122112212111212211111111111", "positions_angstrom": [[7.106, 4.759, 9.279], [4.899, 2.43, 12.027], [9.208, 1.154, 13.964], [7.57, 8.275, 14.708], [0.617, 8.298, 5.945], [5.634, 7.336, 8.626], [5.376, 3.953, 11.68], [6.863, 6.361, 9.075], [7.24, 9.238, 13.444], [8.092, 10.269, 8.022], [0.619, 5.64, 6.081], [4.816, 8.173, 9.792], [3.835, 1.949, 5.455], [0.667, 4.243, 6.911], [4.625, 6.351, 7.8], [8.202, 0.136, 6.427], [4.425, 3.103, 7.696], [7.179, 9.641, 5.615], [0.771, 4.534, 8.509], [8.822, 2.155, 8.656], [4.677, 1.736, 8.535], [5.866, 4.11, 10.128], [8.435, 2.931, 7.289], [2.201, 9.09, 10.052], [6.635, 4.358, 12.667], [3.023, 6.116, 11.814], [3.753, 1.44, 11.384], [1.352, 7.004, 6.541], [7.817, 1.752, 6.304], [5.42, 7.312, 5.454], [9.778, 3.491, 6.589], [9.919, 8.953, 10.064], [3.579, 0.453, 6.098], [0.195, 3.32, 11.067], [2.006, 3.444, 6.478], [3.658, 8.84, 10.746], [9.753, 10.49, 5.947], [1.272, 7.04, 8.174], [3.496, 7.687, 11.882], [5.799, 8.831, 6.02], [4.019, 10.307, 11.45], [2.869, 7.014, 5.992], [2.32, 1.882, 11.984], [7.788, 0.97, 9.07], [6.238, 1.427, 8.859], [0.658, 9.84, 6.443], [8.39, 4.447, 10.19], [2.009, 0.063, 5.888], [7.781, 8.626, 11.98], [0.725, 9.852, 8.052], [8.202, 0.334, 10.551], [9.114, 4.814, 12.628], [3.978, 0.544, 7.676], [3.627, 3.347, 6.301], [8.963, 9.511, 11.27], [0.635, 0.747, 10.385], [5.976, 8.555, 7.613], [4.214, 4.76, 5.702], [7.401, 4.099, 7.812], [1.907, 9.05, 13.9], [5.68, 9.61, 13.561], [3.762, 1.853, 9.835], [9.71, 4.604, 11.084], [1.134, 5.892, 9.359], [0.741, 1.864, 11.582], [2.01, 5.921, 13.068], [0.778, 9.783, 9.652], [10.454, 5.927, 10.501], [4.566, 9.791, 5.537], [4.319, 6.324, 6.197], [8.1, 0.108, 13.392], [2.464, 5.861, 10.291], [6.864, 4.469, 21.015], [9.451, 2.716, 22.113], [4.201, 9.718, 22.106], [2.595, 0.942, 16.792], [9.453, 9.716, 22.111], [8.304, 0.969, 22.539], [5.455, 6.217, 20.53], [2.733, 6.218, 20.726], [1.617, 4.469, 21.017], [5.3, 6.224, 18.475], [1.409, 2.489, 16.742], [0.35, 2.662, 18.36], [9.45, 6.215, 22.113], [5.495, 4.472, 22.49], [6.448, 2.814, 16.842], [1.346, 4.428, 18.862], [0.245, 7.971, 22.479], [4.102, 4.547, 18.366], [7.081, 10.028, 16.963], [1.618, 7.969, 21.01], [3.749, 7.32, 18.333], [8.303, 4.469, 22.541], [10.474, 7.793, 14.387], [0.244, 4.464, 22.487], [5.894, 6.377, 16.488], [9.419, 8.528, 17.315], [1.897, 6.912, 14.78], [0.362, 9.621, 18.338], [1.594, 9.768, 16.83], [6.866, 7.964, 21.011], [3.328, 0.868, 14.979], [2.73, 2.721, 20.729], [6.623, 1.098, 18.893], [1.498, 0.95, 18.902], [4.184, 1.201, 18.09], [0.206, 2.711, 20.531], [5.223, 2.898, 18.462], [7.985, 6.215, 20.719], [6.482, 8.046, 18.635], [5.452, 2.727, 20.53], [6.868, 0.969, 21.011], [2.73, 9.719, 20.718], [8.008, 1.341, 17.186], [5.494, 0.97, 22.478], [4.036, 9.579, 14.618], [5.47, 9.947, 18.261], [8.304, 7.962, 22.539], [8.592, 6.284, 16.973], [7.98, 2.72, 20.725], [3.054, 7.972, 22.536], [3.07, 5.798, 16.164], [4.201, 2.72, 22.116], [1.282, 7.876, 18.901], [1.615, 0.968, 21.012], [7.906, 4.512, 14.801], [3.054, 0.967, 22.537], [0.782, 6.536, 16.558], [0.203, 9.72, 20.526], [5.495, 7.969, 22.482], [7.51, 8.028, 16.65], [7.685, 4.507, 16.852], [3.054, 4.472, 22.546], [4.202, 6.219, 22.115], [2.151, 6.118, 18.018], [5.453, 9.714, 20.523], [3.852, 7.547, 14.765], [6.711, 4.56, 18.768], [9.029, 3.326, 17.616], [0.21, 6.214, 20.532], [9.578, 0.832, 18.241], [0.244, 0.964, 22.485], [7.977, 9.716, 20.729], [4.254, 5.064, 11.994], [0.332, 9.182, 13.853], [4.546, 9.512, 16.558], [10.284, 10.343, 14.67], [8.218, 2.536, 13.23], [9.932, 7.081, 16.973], [10.285, 9.381, 12.396], [7.983, 4.008, 13.372], [4.402, 6.538, 15.806], [10.42, 1.544, 12.918], [8.836, 1.641, 15.457]]}, "structure_after_r2SCAN": {"cell_angstrom": [10.5, 10.5, 28.0], "elements": "Si O Si O O Si Si O Si O O O O Si O Si O O O O Si O Si O O Si Si Si O O O O Si O O Si O O O Si O O O Si O Si O O O O O O O Si Si O O O O O O O Si Si Si O Si O O Si O O Hf Hf Hf Hf Hf O O O Hf Hf O Hf Hf O O O O O O Hf O O O O O O Hf Hf O Hf O O O O O O Hf O O O Hf O Hf O Hf Hf O O O O O Hf O Hf O O O O O Hf Hf O Hf Hf O O O O O O O O O P O O O Be O P Be O O", "tags": "11110010100100000000010111100001010100101010001010110011000111111111001122212222211122112112121211111212111212122212112122121212122112212111212211111111111", "positions_angstrom": [[7.118, 4.762, 9.269], [4.922, 2.434, 12.007], [9.187, 1.187, 13.834], [7.55, 8.348, 14.57], [0.617, 8.298, 5.945], [5.634, 7.336, 8.626], [5.386, 3.956, 11.642], [6.863, 6.361, 9.075], [7.212, 9.282, 13.3], [8.092, 10.269, 8.022], [0.619, 5.64, 6.081], [4.814, 8.192, 9.776], [3.835, 1.949, 5.455], [0.667, 4.243, 6.911], [4.625, 6.351, 7.8], [8.202, 0.136, 6.427], [4.425, 3.103, 7.696], [7.179, 9.641, 5.615], [0.771, 4.534, 8.509], [8.822, 2.155, 8.656], [4.677, 1.736, 8.535], [5.88, 4.09, 10.093], [8.435, 2.931, 7.289], [2.179, 9.075, 10.046], [6.649, 4.418, 12.588], [3.035, 6.101, 11.762], [3.755, 1.458, 11.378], [1.352, 7.004, 6.541], [7.817, 1.752, 6.304], [5.42, 7.312, 5.454], [9.778, 3.491, 6.589], [9.901, 8.966, 9.997], [3.579, 0.453, 6.098], [0.243, 3.367, 11.011], [2.006, 3.444, 6.478], [3.641, 8.842, 10.723], [9.753, 10.49, 5.947], [1.272, 7.04, 8.174], [3.489, 7.675, 11.839], [5.799, 8.831, 6.02], [3.972, 10.315, 11.44], [2.869, 7.014, 5.992], [2.328, 1.929, 11.953], [7.788, 0.97, 9.07], [6.238, 1.427, 8.859], [0.658, 9.84, 6.443], [8.422, 4.454, 10.142], [2.009, 0.063, 5.888], [7.765, 8.626, 11.869], [0.725, 9.852, 8.052], [8.212, 0.361, 10.535], [9.14, 4.863, 12.556], [3.978, 0.544, 7.676], [3.627, 3.347, 6.301], [8.958, 9.52, 11.206], [0.66, 0.776, 10.333], [5.976, 8.555, 7.613], [4.214, 4.76, 5.702], [7.401, 4.099, 7.812], [1.866, 9.103, 13.777], [5.66, 9.659, 13.385], [3.762, 1.856, 9.828], [9.742, 4.635, 11.028], [1.149, 5.892, 9.341], [0.763, 1.903, 11.517], [1.995, 5.894, 12.983], [0.772, 9.793, 9.642], [10.471, 5.973, 10.472], [4.566, 9.791, 5.537], [4.319, 6.324, 6.197], [8.078, 0.149, 13.253], [2.491, 5.834, 10.243], [6.844, 4.652, 20.801], [9.432, 2.899, 21.9], [4.182, 9.901, 21.892], [2.574, 1.124, 16.553], [9.434, 9.898, 21.897], [8.285, 1.152, 22.325], [5.435, 6.4, 20.316], [2.714, 6.401, 20.512], [1.598, 4.652, 20.804], [5.281, 6.399, 18.284], [1.376, 2.658, 16.5], [0.348, 2.828, 18.145], [9.431, 6.397, 21.899], [5.476, 4.654, 22.276], [6.438, 2.992, 16.656], [1.336, 4.584, 18.658], [0.225, 8.154, 22.266], [4.083, 4.725, 18.222], [7.086, 10.188, 16.798], [1.598, 8.152, 20.796], [3.759, 7.522, 18.126], [8.284, 4.652, 22.328], [10.448, 7.811, 14.268], [0.225, 4.647, 22.273], [5.898, 6.512, 16.305], [9.436, 8.686, 17.128], [1.898, 6.96, 14.647], [0.368, 9.798, 18.122], [1.606, 9.934, 16.617], [6.847, 8.147, 20.797], [3.313, 0.968, 14.743], [2.711, 2.904, 20.516], [6.589, 1.282, 18.691], [1.509, 1.134, 18.675], [4.179, 1.372, 17.831], [0.187, 2.894, 20.318], [5.196, 3.069, 18.259], [7.966, 6.398, 20.506], [6.484, 8.206, 18.451], [5.432, 2.91, 20.316], [6.848, 1.152, 20.798], [2.711, 9.902, 20.504], [7.992, 1.51, 17.03], [5.474, 1.153, 22.264], [4.01, 9.666, 14.435], [5.452, 10.117, 18.051], [8.285, 8.144, 22.325], [8.607, 6.44, 16.791], [7.96, 2.903, 20.511], [3.035, 8.155, 22.323], [3.093, 5.902, 16.03], [4.182, 2.903, 21.902], [1.29, 8.065, 18.703], [1.596, 1.151, 20.798], [7.943, 4.557, 14.686], [3.034, 1.15, 22.323], [0.794, 6.67, 16.431], [0.184, 9.903, 20.312], [5.475, 8.152, 22.269], [7.519, 8.187, 16.512], [7.678, 4.675, 16.71], [3.034, 4.655, 22.333], [4.183, 6.402, 21.902], [2.161, 6.286, 17.874], [5.434, 9.897, 20.309], [3.84, 7.638, 14.604], [6.694, 4.728, 18.586], [9.023, 3.483, 17.438], [0.19, 6.397, 20.319], [9.574, 0.998, 18.061], [0.225, 1.147, 22.272], [7.958, 9.899, 20.515], [4.268, 5.064, 11.951], [0.297, 9.207, 13.757], [4.571, 9.639, 16.346], [10.225, 10.356, 14.564], [8.216, 2.581, 13.075], [9.934, 7.24, 16.774], [10.27, 9.415, 12.3], [8.001, 4.05, 13.267], [4.414, 6.649, 15.639], [10.42, 1.568, 12.828], [8.843, 1.729, 15.305]]}, "run_times": ["melt and quench of 2 cells with the learned potential PET-MAD, 64 runs (155 atoms): 3,953 to 5,178 s each on 4 vCPUs (AMD EPYC).", "r²SCAN relaxation, 128 runs (155 atoms): 99 to 904 s each on 16 vCPUs (AMD EPYC, Intel Xeon).", "HSE06 single point, 3 runs (155 atoms): 358 to 512 s each on 16 vCPUs (AMD EPYC)."]}